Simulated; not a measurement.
{"formula": "BaSrNi4Ge2", "space_group": "P-6m2", "property": "surface energy and work function", "of": {"face": "(1 0 -1 0)", "terminations": ["half a plane of Ge, with BaNi2 at 1.19 Å beneath it as cut", "half a plane of Ge, with SrNi2 at 1.19 Å beneath it as cut"]}, "method": {"name": "r²SCAN on a slab", "program": "dft", "known_error": "In our r²SCAN tests, work functions were 0.2 eV too low on average and up to 0.7 (37 faces of 16 crystals), and five elements' mean surface energies within 21% of measurement; compounds' are untested."}, "notes": ["The slab has no spin, so any moment that Ni would take up at the face is left out.", "The surface stress is rough: in our test on one face of a metal, it went from 0.8 to 1.9 N/m with the mesh and the thickness.", "The cut leaves half of one plane on each side, and a face that ends in a whole plane can have very different values.", "The cut breaks 13.5 Ni–Ge (2.40 Å), 6.8 Ba–Ge (3.67 Å), 6.8 Sr–Ge (3.53 Å), 4.5 Ba–Ni (3.41 Å), 4.5 Ni–Ni (2.46 Å) and 4.5 Sr–Ni (3.30 Å) bonds per nm², for the two new faces together.", "The slab's two sides differ, so its energy and stress are their means, and any pair of numbers is in the order of the terminations.", "The slab is bare and stoichiometric. A learned potential (PET-OMat) chose its cut and starting positions, from which r²SCAN relaxed it, with its middle held. A reconstruction may have been missed, and no other thickness was tried."], "caution": "Some of these results are doubtful; see the notes after them.", "structure": {"cell": {"a": 4.112, "c": 10.798}, "sites": [["Ba", "1a", 0, 0, 0], ["Sr", "1d", "1/3", "2/3", 0.5], ["Ni", "2g", 0, 0, 0.2881], ["Ni", "2h", "1/3", "2/3", 0.2267], ["Ge", "2i", "2/3", "1/3", 0.2587]], "relaxed_in": "r²SCAN", "starting_structure": "a calculated one from the Open Quantum Materials Database", "slab": {"atoms": 48, "thickness_A": 10.7, "surface_cell": {"a": 8.22, "b": 10.8, "gamma": 90.0}}}, "values": {"mean_surface_energy_J_per_m2": 1.28, "work_function_eV": [3.69, 3.91], "mean_tensile_surface_stress_averaged_over_directions_N_per_m": 0.6, "outer_atoms_move_out_from_slab_middle_A": [{"Ge": -0.17}, {"Ge": -0.18}]}, "ground_state": {"method": "r²SCAN", "program": "dft", "energy_above_hull_meV_per_atom": 21, "magnetic_order": "none"}, "notes_on_the_results": {"notes": ["Those differ slightly, which adds to the error of any difference between the runs, and can by itself fail a check.", "Another cut of this face gives 1.29 J/m², as the mean of its two sides.", "Another cut of this face gives 1.28 J/m², as the mean of its two sides."]}, "run_times": {"this_property": ["The learned potential PET-OMat, first guess at the structure, which DFT may not use (8 atoms): 10 s on 4 vCPUs (AMD EPYC).", "The learned potential PET-OMat, screening and relaxations of candidate slabs, 3 runs (at most 112 atoms): from 57 s (1 face) to 3.8 min (13 faces) on 16 vCPUs (AMD EPYC), summing to 5.7 min.", "r²SCAN relaxation in a fixed cell, 6 runs (cell with vacuum): from 37 s (16 atoms, 54 k-points, 5 steps) to 9.2 min (64 atoms, 20 k-points, 6 steps) on 16 vCPUs (Intel Xeon), summing to 22 min.", "r²SCAN single point (16 atoms, 112 k-points, cell with vacuum): 1.8 min on 16 vCPUs (Intel Xeon).", "r²SCAN single point, 9 runs: from 51 s (24 atoms, 84 k-points, cell with vacuum) to 8.8 min (64 atoms, 35 k-points, cell with vacuum) on 16 vCPUs (Intel Xeon), summing to 27 min.", "r²SCAN single point, 2 runs (8 atoms): 3.3 min (1,596 k-points) and 4.9 min (1,400 k-points) on 4 vCPUs (Intel Xeon).", "Together these used 16 vCPU-hours.", "These runs were for 6 cuts of its faces together."]}}